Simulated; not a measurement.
{"formula": "Gd3TaO7", "space_group": "Pnma", "property": "orbital make-up of the electronic states", "method": {"name": "r²SCAN, with Löwdin's projections of the states", "program": "our DFT code", "known_error": "In our tests on 61 crystals, our DFT code and VASP agreed within 0.05 eV on a centre and 1 point on a share nine times in ten, but another choice of orbitals often changes a share by 10 to 60% of itself, and typically moves a centre by 0.1 eV, or by 0.3 for an early metal's d and 0.7 for a metal's p."}, "notes": ["Our DFT code projects the states on free atoms' orbitals, made orthogonal by Löwdin's method, and our own script averages over energy, so counts and shares are approximate.", "A shell's centre is the mean energy of the middle 80% of its filled states, over all its element's atoms, and its marks are the means around their 10% and 90% points. Its count includes its share of the bonds, so a formally empty shell has one too.", "What a shell has below the lowest energy that is counted, as in the 2s bands of N, O and F, is left out, so its count can be short.", "r²SCAN puts Gd's filled 4f states about 3 eV too high, and its empty ones too low.", "Energies are from the valence-band top, and states are counted down to −12 eV. A shell may have gaps between its marks, so its centre is a mean and needn't be a level. Weight in a distant band can pull a mark far out, and the centre too.", "The shares of the highest filled and the lowest empty state are means over any states that are degenerate with them. Those within 0.3 eV can differ, since a flatter band nearby can outweigh that state.", "The rest of the states lies in shells that aren't named, such as most elements' outer s, or in no orbital, as between the atoms. Most metals' empty p shells aren't projected on, so their neighbours' counts and shares take in part of that weight.", "The d shell of Gd is wide enough to take in part of the neighbours' states, so its weight in the filled states can be too high.", "These states are calculated without spin–orbit coupling, which would split Gd 4f and Ta 5d.", "The remaining notes are on the crystal's structure and ground state.", "In a wide-gap oxide of Ti, V, Nb, Ta, Mo or W, the gap in r²SCAN is typically 0 to 15% below the measured edge of absorption, by our tests.", "r²SCAN can choose the wrong magnetic order, or give one to a crystal that really has none."], "caution": "The crystal's structure or ground state is in some doubt; see the notes after the results.", "structure": {"cell": {"a": 7.483, "b": 10.683, "c": 7.545}, "sites": [["Gd", "4c", 0.0131, 0.25, 0.2085], ["Gd", "8d", 0.2487, 0.0217, 0.5385], ["Ta", "4c", 0.0014, 0.25, 0.7495], ["O", "4c", 0.2477, 0.25, 0.6686], ["O", "8d", 0.0367, 0.1261, 0.9515], ["O", "8d", 0.0415, 0.6129, 0.4113], ["O", "8d", 0.2432, 0.617, 0.7703]], "relaxed_in": "r²SCAN", "starting_structure": "a calculated one from the Alexandria database"}, "values": {"filled_shells": {"Gd 5d": {"electrons_per_atom": 1.1, "centre_eV": -2.48, "lower_mark_eV": -4.1, "upper_mark_eV": -1.0}, "Gd 4f": {"electrons_per_atom": 7.1, "centre_eV": -2.34, "lower_mark_eV": -2.7, "upper_mark_eV": -1.6}, "Ta 5d": {"electrons_per_atom": 2.3, "centre_eV": -4.02, "lower_mark_eV": -5.3, "upper_mark_eV": -2.2}, "O 2p": {"electrons_per_atom": 4.9, "centre_eV": -2.13, "lower_mark_eV": -4.2, "upper_mark_eV": -0.6}}, "shares_within_0.3_eV_of_the_valence_band_top_percent": {"O 2p": 84, "Gd 4f": 11, "Gd 5d": 2, "the rest": 3}, "shares_within_0.3_eV_of_the_conduction_band_bottom_percent": {"Ta 5d": 63, "O 2p": 15, "Gd 4f": 13, "Gd 5d": 7, "the rest": 2}, "shares_of_the_highest_filled_state_percent": {"O 2p": 85, "Gd 4f": 12, "Gd 5d": 1, "the rest": 2}, "shares_of_the_lowest_empty_state_percent": {"Ta 5d": 66, "Gd 4f": 14, "O 2p": 13, "Gd 5d": 5, "the rest": 1}}, "ground_state": {"method": "r²SCAN", "program": "our DFT code", "energy_above_hull_meV_per_atom": 6, "magnetic_order": "antiferromagnetic", "kind_of_order_is_decided_in_this_method": false}, "notes_on_the_results": {"notes": ["The remaining notes are on the crystal's structure and ground state.", "The crystal lies 6 meV per atom above another structure of this formula, one from the Materials Project in space group C222_1.", "The magnetic order is undecided, since the lowest states are too close to rank with confidence.", "The gap depends on the order: in r²SCAN and on the same k-points, another state, with a net moment of 7.0 μB per formula unit, has a gap that is 0.17 eV narrower."]}, "run_times": {"this_property": ["Our DFT code, r²SCAN single point with density of states (44 atoms, 48 k-points, 384-point k-mesh for the density of states, spin-polarised): 8.3 min on 16 vCPUs (AMD EPYC)."]}}